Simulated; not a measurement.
{"formula": "TlPO3", "space_group": "P-42_1c", "property": "spin–orbit splittings at the band edges", "method": {"name": "r²SCAN with spin–orbit coupling", "program": "dft", "known_error": "In our tests on 11 semiconductors with no atom heavier than tellurium, r²SCAN's split-off energies were typically 5% under the measured ones (in Carrier and Wei, arXiv:cond-mat/0403409), while its gaps are usually too narrow, and its spin splittings have had only one test against measurement (Sakano et al., arXiv:1205.3005)."}, "notes": ["The bands, and so the gap, were made self-consistent with spin–orbit coupling, with no atom moved.", "Coordinates of k are in the reciprocal axes of the conventional cell.", "The remaining notes are on the crystal's structure and ground state.", "The gap in r²SCAN is typically 20 to 30% too narrow, by our tests.", "With spin–orbit coupling a gap in r²SCAN is usually too narrow, so it needn't be nearer the real one than the gap without."], "caution": "The crystal's structure or ground state is in some doubt; see the notes after the results.", "structure": {"cell": {"a": 7.613, "c": 11.148}, "sites": [["Tl", "4c", 0, 0, 0.167], ["Tl", "4d", 0, 0.5, 0.2251], ["P", "8e", 0.1531, 0.2201, 0.4675], ["O", "8e", 0.0563, 0.8024, 0.4466], ["O", "8e", 0.1177, 0.308, 0.037], ["O", "8e", 0.1982, 0.7697, 0.6547]], "relaxed_in": "r²SCAN", "starting_structure": "a calculated one from the Materials Project"}, "values": {"r²SCAN_gap_without_the_coupling_eV": 3.86, "r²SCAN_gap_with_the_coupling_eV": 3.62, "valence_top_at": "Γ", "conduction_bottom_at": "near k = (0.15, 0.15, 0)", "valence_spin_splitting_meV": 0, "valence_spin_splitting_coefficient_α_eV_Å": "under 0.05", "conduction_spin_splitting_meV": 52}, "ground_state": {"method": "r²SCAN", "program": "dft", "energy_above_hull_meV_per_atom": 0, "magnetic_order": "none"}, "notes_on_the_results": {"notes": ["Without the coupling, neither edge is a threefold level that lies clear of the other bands, so no split-off energy is given.", "Spins at the valence edge: the band's two branches lie within 1 meV of each other. Near Γ they have no splitting that is linear in k, or one with a coefficient under 0.05 eV Å.", "Spins at the conduction edge: the band's two branches lie 52 meV apart. The edge lies 0.170 Å⁻¹ from Γ, where time reversal makes them meet, and 176 meV lower than the band there. That is more than the splitting, so the edge has been moved by something else, and no linear coefficient describes it. Close to Γ the band's branches part by 2αk, with α of 0.21 eV Å across [0 0 1] and next to nothing along it, which doesn't count as the edge's.", "The remaining notes are on the crystal's structure and ground state.", "The ground state's band edges weren't searched for again with spin–orbit coupling, so its gap with that may be too wide."]}, "run_times": {"this_property": ["r²SCAN+SOC single point with band energies (40 atoms, 18 k-points, with a search for the band edges over many further k-points): 3.6 min on 16 vCPUs (AMD EPYC)."]}}